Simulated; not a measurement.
{"formula": "TiRhZn6", "space_group": "P-6m2", "property": "Bader charges", "method": {"name": "r²SCAN, with Bader's analysis of the density", "program": "our DFT code", "known_error": "In our tests on over 100 crystals, our DFT code's and VASP's mean charges of an element differed by 0.01 e in the median, and by about 0.3 e at most, in perchlorates, where our DFT code's match a calculation with all the electrons."}, "notes": ["A Bader charge is not an oxidation state: in a salt it's usually smaller, and in an alloy it also counts how the atoms share the space.", "Our own script averages the atoms' charges, and gives any maximum of the density on a bond between two like atoms of a non-metal or metalloid to those atoms.", "Electrons between the atoms, as in an electride, count as an atom's unless the density has a maximum there."], "values": {"mean_charges_e": {"Ti": 1.16, "Rh": -0.58, "Zn": -0.1}, "mean_basin_volumes_Å3": {"Ti": 11.1, "Rh": 17.7, "Zn": 13.8}}, "structure": {"cell": {"a": 5.474, "c": 4.3}, "sites": [["Ti", "1a", 0, 0, 0], ["Rh", "1d", "1/3", "2/3", 0.5], ["Zn", "3j", 0.5027, 0.4973, 0], ["Zn", "3k", 0.8329, 0.1671, 0.5]], "relaxed_in": "r²SCAN", "starting_structure": "a calculated one from the Alexandria database"}, "ground_state": {"method": "r²SCAN", "program": "our DFT code", "energy_above_hull_meV_per_atom": 86, "magnetic_order": "none"}, "run_times": {"this_property": ["Our DFT code, r²SCAN single point with Bader charges (8 atoms, 972 k-points): 59 s on 4 vCPUs (Intel Xeon)."]}}